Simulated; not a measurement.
{"formula": "HoNiSb", "space_group": "F-43m", "property": "lattice thermal conductivity", "of": {"temperature_K": 300}, "method": {"name": "the phonons' Boltzmann equation with three-phonon, four-phonon and isotope scattering, and wave-like tunnelling between branches, on forces from r²SCAN", "program": "Our DFT code, phono3py 4.13 and FourPhonon 1.3, with our own scripts for the force constants", "known_error": "In our test of r²SCAN near 300 K on 44 crystals that are bonded in three dimensions, it lay typically 13% above single crystals' measured values and 50% above polycrystals', and one in ten was off by a factor of 2."}, "notes": ["The conductivity is a mean over directions, for the perfect lattice as it is at 0 K, whether or not that survives to this temperature.", "The force constants were fitted to the forces in 78 randomly displaced supercells, with Born charges found by perturbation theory in our DFT code with r²SCAN.", "The strongest bonds set the cubic forces' share, which says little of a loosely held atom.", "The carriers' medians are weighted by the heat that each mode carries, and that of the free path needn't be the product of the other two. These medians follow whichever modes still carry the heat, so more scattering can raise them.", "Branches are counted from the lowest at each wavevector.", "The phonons' mesh has 4,913 wavevectors, and a listed mode's share of the heat is that of all its equivalent wavevectors together. The modes nearest Γ also stand for the longer waves that the mesh misses, so their shares, and those of the lowest frequencies, depend on the mesh.", "Tunnelling between branches is in the conductivity, and is left out of the shares of the heat and of the medians.", "The grains' walls are taken to scatter every phonon.", "The 4f levels of Ho, which scatter phonons and hold heat in a real crystal, are left out.", "Wavevectors q are in the reciprocal axes of the conventional cell.", "Our tests of these vibrations against measurement had no crystal with a partly filled 4f shell in the core.", "The values leave out spin–orbit coupling.", "The remaining notes are on the crystal's structure and ground state.", "Ho is calculated as trivalent, with its 4f electrons held in the core, so their moment and levels are left out. Its PAW file is pslibrary's, regenerated with an added f projector that was set by agreement with VASP.", "The ground state's values with spin–orbit coupling are our DFT code's without it, plus the changes that VASP finds in r²SCAN, since our DFT code can't add it with our PAW files that hold 4f electrons in the core."], "caution": "The crystal's structure or ground state is in some doubt; see the notes after the results.", "structure": {"cell": {"a": 6.288}, "sites": [["Ho", "4a", 0, 0, 0], ["Ni", "4c", 0.25, 0.25, 0.25], ["Sb", "4b", 0.5, 0.5, 0.5]], "relaxed_in": "r²SCAN", "starting_structure": "a measured one from the Crystallography Open Database"}, "values": {"conductivity_W_per_m_K": 9.9, "isotopically_pure_conductivity_W_per_m_K": 10, "conductivity_in_100_nm_grains_W_per_m_K": 6.6, "frequency_below_which_heat_is_carried_in_100_nm_grains_cm-1": {"50%": 85, "90%": 147}, "percent_of_heat_by_the_lowest_three_branches_in_100_nm_grains": 77, "lattice_thermal_diffusivity_mm2_per_s": 5.1, "isochoric_heat_capacity_MJ_per_m3_K": 1.92, "heat_carriers": {"median_free_path_nm": 33, "median_speed_km_per_s": 2.4, "median_lifetime_ps": 16, "percent_of_heat_capacity_that_carries_half_the_heat": 3.3}, "frequency_below_which_heat_is_carried_cm-1": {"50%": 71, "90%": 145}, "percent_of_heat_by_frequency_cm-1": {"0 to 20": 4, "20 to 40": 16, "40 to 60": 21, "60 to 80": 17, "80 to 100": 10, "100 to 120": 12, "120 to 140": 5, "140 to 160": 14, "over 160": 1}, "percent_of_heat_by_branch": {"1": 20, "2": 24, "3": 37, "4": 9, "5": 6, "6": 2, "7 to 9": 1}, "modes_that_carry_the_most_heat": [{"branch": 3, "at": "q = (3/17, 1/17, 1/17)", "equivalent_wavevectors": 24, "frequency_cm-1": 47, "speed_km_per_s": 4.4, "lifetime_ps": 43, "percent_of_heat": 3.6}, {"branch": 3, "at": "q = (1/17, 1/17, 1/17)", "equivalent_wavevectors": 8, "frequency_cm-1": 24, "speed_km_per_s": 4.3, "lifetime_ps": 92, "percent_of_heat": 3.5}, {"branch": 3, "at": "q = (2/17, 2/17, 0)", "equivalent_wavevectors": 12, "frequency_cm-1": 39, "speed_km_per_s": 4.3, "lifetime_ps": 54, "percent_of_heat": 2.4}, {"branch": 2, "at": "q = (5/17, 3/17, 1/17)", "equivalent_wavevectors": 48, "frequency_cm-1": 51, "speed_km_per_s": 2.7, "lifetime_ps": 30, "percent_of_heat": 1.7}, {"branch": 2, "at": "q = (1/17, 1/17, 1/17)", "equivalent_wavevectors": 8, "frequency_cm-1": 15, "speed_km_per_s": 2.8, "lifetime_ps": 99, "percent_of_heat": 1.5}, {"branch": 1, "at": "q = (1/17, 1/17, 1/17)", "equivalent_wavevectors": 8, "frequency_cm-1": 15, "speed_km_per_s": 2.8, "lifetime_ps": 99, "percent_of_heat": 1.5}, {"branch": 3, "at": "q = (2/17, 2/17, 2/17)", "equivalent_wavevectors": 8, "frequency_cm-1": 47, "speed_km_per_s": 4.2, "lifetime_ps": 62, "percent_of_heat": 1.5}, {"branch": 3, "at": "q = (3/17, 3/17, 1/17)", "equivalent_wavevectors": 24, "frequency_cm-1": 59, "speed_km_per_s": 4.1, "lifetime_ps": 22, "percent_of_heat": 1.4}], "heat_capacity_weighted_anharmonic_linewidth_percent_of_frequency": 0.97, "cubic_forces_at_classical_thermal_displacements_percent_of_harmonic": 14, "four_phonon_percent_of_heat_carrying_phonons_scattering": 7, "tunnelling_percent_of_conductivity": 1}, "ground_state": {"method": "r²SCAN", "program": "our DFT code", "energy_above_hull_meV_per_atom": 0, "magnetic_order_without_4f_moments": "none"}, "notes_on_the_results": {"notes": ["The conductivity would be 9% higher without four-phonon scattering, and 3% lower in the relaxation-time approximation.", "Our own correction for the longest sound waves, which phono3py's mesh samples poorly, gives 5% of the conductivity.", "By the fitted force constants, the lowest optical mode at Γ is 162 cm⁻¹, with 60% of its kinetic energy on Sb and 40% on Ho; and the lowest mode of the waves that double the cell, at X, is 84 cm⁻¹, moving the atoms mostly along the wavevector, with 65% of its kinetic energy on Ho and 35% on Sb. A mode can be low because its atoms are heavy, so these shares needn't show which atom is held most loosely.", "A separate calculation of its harmonic spectrum, by frozen waves, found no imaginary mode at its own wavevectors.", "The remaining notes are on the crystal's structure and ground state.", "Without spin–orbit coupling, a narrow gap in r²SCAN of a compound of Sb, Te, Hg or Tl can be too wide as well as too narrow."]}, "run_times": {"this_property": ["Drawing of randomly displaced supercells: 1 s on 4 vCPUs (Intel Xeon).", "Our DFT code, r²SCAN single point, 82 runs: from 13 s (18 atoms, 48 k-points) to 75 s (30 atoms, 80 k-points) on 16 vCPUs (AMD EPYC), summing to 44 min.", "Our DFT code, r²SCAN DFPT permittivity and Born charges with their ground state (3 atoms, 7×7×7 k-mesh, 10×10×10 non-uniform k-mesh for the field's response in a reduced basis): 78 s on 4 vCPUs (AMD EPYC).", "phono3py and FourPhonon, phonon Boltzmann transport with three-phonon scattering and randomly sampled four-phonon processes, after a fit of force constants to given forces (3 atoms, 4,913 three-phonon q-points): 82 s on 16 vCPUs (Intel Xeon).", "Together these used 12 vCPU-hours."]}}